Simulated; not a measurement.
{"formula": "YRh4Ge2", "space_group": "Pnma", "property": "electric field gradients and quadrupole couplings", "method": {"name": "r²SCAN", "program": "dft", "known_error": "In our tests on 74 crystals, 83 quadrupole couplings of various elements lay typically 10% from the measured ones, and within 25% four times in five, though small ones can be far off."}, "notes": ["The gradients are for atoms at rest. Vzz is the tensor's principal value of largest size. A coupling is the size of eQVzz/h, for the isotope's tabulated quadrupole moment Q (Stone, IAEA, INDC(NDS)-0833, 2021). A site's number counts its element's sites in the structure's order."], "caution": "Some of these results are doubtful; see the notes after them.", "values": {"sites": {"Y": {"Vzz_1e21_V_per_m2": 2.47, "asymmetry": 0.5}, "Rh1": {"Vzz_1e21_V_per_m2": 2.81, "asymmetry": 0.58}, "Rh2": {"Vzz_1e21_V_per_m2": -4.61, "asymmetry": 0.59}, "Rh3": {"Vzz_1e21_V_per_m2": -2.32, "asymmetry": 0.73}, "Rh4": {"Vzz_1e21_V_per_m2": 1.97, "asymmetry": 0.02}, "Ge1": {"Vzz_1e21_V_per_m2": 4.97, "asymmetry": 0.74, "Vzz_axis": "along b", "isotope": "73Ge", "quadrupole_coupling_size_MHz": 23.6, "highest_NQR_line_MHz": 3.75}, "Ge2": {"Vzz_1e21_V_per_m2": -3.62, "asymmetry": 0.96, "Vzz_axis": "at 36° to its shortest bond (to Rh)", "isotope": "73Ge", "quadrupole_coupling_size_MHz": 17.1, "highest_NQR_line_MHz": 2.63}}}, "structure": {"cell": {"a": 11.398, "b": 4.182, "c": 9.128}, "sites": [["Y", "4c", 0.1741, 0.25, 0.1503], ["Rh", "4c", 0.0021, 0.25, 0.8847], ["Rh", "4c", 0.1543, 0.25, 0.4963], ["Rh", "4c", 0.2308, 0.25, 0.8129], ["Rh", "4c", 0.4388, 0.25, 0.1719], ["Ge", "4c", 0.3617, 0.25, 0.4147], ["Ge", "4c", 0.4414, 0.25, 0.8818]], "relaxed_in": "r²SCAN", "starting_structure": "a calculated one from the Materials Project"}, "ground_state": {"method": "r²SCAN", "program": "dft", "energy_above_hull_meV_per_atom": 0, "magnetic_order": "none"}, "notes_on_the_results": {"notes": ["By Löwdin's projections, Ge1's p orbital along the axis of Vzz holds 0.91 electrons, and the two across it 0.97 each on average; Ge2's p orbital along the axis of Vzz holds 1.00 electrons, and the two across it 0.93 each on average. These counts move charge from anions to cations, so they compare only between sites with like neighbours, and to about 0.03 electron. In our tests an imbalance of under 0.2 electron followed the gradient poorly.", "At Y, Rh1, Rh2, Rh3 and Rh4, a coarser mesh of k-points may change the gradient by up to a quarter, or by 0.04 × 10²¹ V/m² where it is small.", "Where the asymmetry is near 1, Vzz's sign and axis say little."]}, "run_times": {"this_property": ["r²SCAN single point with electric field gradients, 2 runs (28 atoms): 22 s (120 k-points) and 37 s (216 k-points) on 16 vCPUs (AMD EPYC).", "r²SCAN single point (28 atoms, 216 k-points): 57 s on 16 vCPUs (AMD EPYC).", "Together these used 31 vCPU-minutes."]}}